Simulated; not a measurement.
{"formula": "Nd2CuO4", "space_group": "I4/mmm", "property": "the electronic and static permittivities, Born charges and optical vibrations at Γ", "method": {"name": "the dielectric response, starting from the crystal as relaxed in B3LYP", "program": "our DFT code", "as_run": ["Our DFT code calculated the response to a field and the vibrations at Γ by perturbation theory in B3LYP, for the relaxed crystal, in its magnetic order and averaged over that order's domains. The force constants come from a coarser k-mesh than usual, on which soft polar vibrations come out too soft."], "in_general": "Perturbation theory gives the electronic permittivity and, except in most magnets, the Born charges. Where it can't take the ground state's functional, another stands in. Harmonic vibrations give the ions' part. Against measurements, r²SCAN's electronic permittivity was typically 5% off (HSE06's 2%), at worst 31% high or 66% low, and the top frequency 3%. Across 120 crystals, r²SCAN's static permittivity was typically 4% off below 20, and 21% above. Our DFT code gives the electrons' response and force constants. A repeat uses VASP. Our own scripts take slopes where runs give only forces or Berry phases, impose symmetry and sum rules, find the modes, and apply Gonze and Lee's formulas.", "caveats": ["Our PAW files hold the 4f electrons of Nd in the core, as those of a trivalent ion, so its 4f moments and levels are left out unless a method treats that shell by name."]}, "notes": ["Our DFT code calculated the response to a field and the vibrations at Γ by perturbation theory in B3LYP, for the relaxed crystal, in its magnetic order and averaged over that order's domains. The force constants come from a coarser k-mesh than usual, on which soft polar vibrations come out too soft."], "caution": "Some of these results are doubtful; see the notes after them.", "values": {"electronic_permittivity": null, "static_permittivity": null, "refractive_index": null, "birefringence": null, "lowest_optical_vibration_at_Γ_in_cm⁻¹": null, "highest_vibration_at_Γ_without_the_longitudinal_shift_in_cm⁻¹": null, "highest_vibration_at_Γ_with_the_longitudinal_shift_in_cm⁻¹": null}, "structure": {"cell": {"a": 3.991, "c": 12.395}, "sites": [["Nd", "4e", 0, 0, 0.3503], ["Cu", "2a", 0, 0, 0], ["O", "4c", 0, 0.5, 0], ["O", "4d", 0, 0.5, 0.25]], "relaxed_in": "B3LYP", "starting_structure": "a measured one from the Crystallography Open Database"}, "notes_on_the_results": {"notes": ["This tool's values are printed only as calculated, and are too unsure to count as results. The response to a field didn't converge with the k-points of our usual mesh, and a run on a finer one gave no result.", "Electronic permittivity ε∞, with the ions held: 5.55 in the plane of a and b and 3.87 along c, with a mean of 4.99. Well below the gap and above the vibrations, the mean gives a refractive index of 2.234, and the birefringence is 0.388, with the lower index for a field along c.", "Born charges in e, as means over directions: Nd +3.93, Cu +2.12 (principal values +0.62, +2.86 and +2.86), O1 −2.41 (principal values −3.20, −2.13 and −1.91), O2 −2.57 (principal values −2.75, −2.75 and −2.23).", "Static permittivity, with the ions free and the cell held: 20.6 in the plane of a and b and 14.4 along c, with a mean of 18.5. Of the 13.5 that the ions add to the mean, 4.78 comes from the vibration at 278 cm⁻¹ (kinetic energy 75% O and 24% Cu), 3.26 from that at 112 cm⁻¹ (48% Cu, 30% O and 22% Nd) and 2.43 from that at 259 cm⁻¹ (81% O and 14% Cu). The polar vibrations' mean frequency, weighted by what each adds and taken over inverse squares, is 178 cm⁻¹.", "Optical vibrations at Γ, without the longitudinal shift, in cm⁻¹: 112* (×2), 122 (×2), 134*, 226, 251, 259*, 278* (×2), 336, 346* (×2), 467* (×2), 501 (×2), 509*. Those marked * are infrared-active. The lowest one's kinetic energy is 48% Cu, 30% O and 22% Nd, and the highest one's 97% O. With the field that a long polar wave brings, the highest frequency in any direction is 585 cm⁻¹, and that vibration's kinetic energy is 86% O."], "on_the_method": {"caveats": ["This tool's values are printed only as calculated, and are too unsure to count as results."]}}, "run_times": {"this_calculation": ["Our DFT code, B3LYP DFPT Γ-point phonons with their ground state (14 atoms, 3×3×3 k-mesh, spin-polarised): 11 min on 32 vCPUs (AMD EPYC).", "Our DFT code, B3LYP single point (14 atoms, 48 k-points, spin-polarised): 3.4 min on 16 vCPUs (AMD EPYC).", "Our DFT code, B3LYP DFPT permittivity and Born charges with their ground state (14 atoms, 48 k-points, spin-polarised): 16 min on 32 vCPUs (Intel Xeon).", "Our DFT code, B3LYP DFPT permittivity and Born charges with their ground state, unfinished (14 atoms, 162 k-points, spin-polarised): 10 h on 32 vCPUs (AMD EPYC).", "Together these used 336 vCPU-hours."]}}